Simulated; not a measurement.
{"formula": "TaCrPd6", "space_group": "P4/mmm", "property": "electric field gradients and quadrupole couplings", "method": {"name": "r²SCAN", "program": "our DFT code", "known_error": "In our tests on 74 crystals, none a known magnet or with a U, 83 quadrupole couplings lay typically 10% from the measured ones, but small ones can be far off, and in four salts with nearly degenerate d orbitals Fe's Mössbauer splittings were mostly 1.6 to 3 times too large."}, "notes": ["The gradients are for atoms at rest. Vzz is the tensor's principal value of largest size. A coupling is the size of eQVzz/h, for the isotope's tabulated quadrupole moment Q (Stone, IAEA, INDC(NDS)-0833, 2021). A site's number counts its element's sites in the structure's order.", "Spin–orbit coupling is left out, which can move the gradients at and beside Ta. In our tests it moved some heavy elements' by next to nothing, and Bi's in Bi₂Se₃ by over half.", "The gradients are those of the magnetic state, whose order, uneven filling of the orbitals or slight distortion can give a site a gradient or an asymmetry that the structure's symmetry forbids. Where it makes a site's atoms differ, the largest is given. An NQR line leaves out the hyperfine field of that order, which would split it.", "The remaining notes are on the crystal's structure and ground state.", "r²SCAN can give a metal moments that are too large, or that the real one lacks, and can choose the wrong order."], "caution": "Some of these results are doubtful; see the notes after them.", "structure": {"cell": {"a": 3.924, "c": 7.824}, "sites": [["Ta", "1a", 0, 0, 0], ["Cr", "1b", 0, 0, 0.5], ["Pd", "1c", 0.5, 0.5, 0], ["Pd", "1d", 0.5, 0.5, 0.5], ["Pd", "4i", 0, 0.5, 0.2437]], "relaxed_in": "r²SCAN", "starting_structure": "a calculated one from the Alexandria database"}, "values": {"sites": {"Ta": {"Vzz_1e21_V_per_m2": -3.81, "asymmetry": 0.0, "isotope": "181Ta", "quadrupole_coupling_size_MHz": 292, "highest_NQR_line_MHz": 62.5}, "Cr": {"Vzz_1e21_V_per_m2": -1.97, "asymmetry": 0.0, "Vzz_axis": "along c", "isotope": "53Cr", "quadrupole_coupling_size_MHz": 7.15, "highest_NQR_line_MHz": 3.57}, "Pd1": {"Vzz_1e21_V_per_m2": -9.9, "asymmetry": 0.0, "isotope": "105Pd", "quadrupole_coupling_size_MHz": 158, "highest_NQR_line_MHz": 47.4}, "Pd2": {"Vzz_1e21_V_per_m2": -5.04, "asymmetry": 0.0, "isotope": "105Pd", "quadrupole_coupling_size_MHz": 80.4, "highest_NQR_line_MHz": 24.1}, "Pd3": {"Vzz_1e21_V_per_m2": -6.64, "asymmetry": 0.05, "isotope": "105Pd", "quadrupole_coupling_size_MHz": 106, "highest_NQR_line_MHz": 31.8}}}, "ground_state": {"method": "r²SCAN", "program": "our DFT code", "energy_above_hull_meV_per_atom": 0, "magnetic_order": "antiferromagnetic"}, "notes_on_the_results": {"notes": ["By Löwdin's projections, Cr's d orbitals hold 4.85 electrons, and dxy + dx²−y² − (dxz + dyz)/2 − dz² is −0.14, with z along the axis of Vzz. These counts move charge from anions to cations, so they compare only between sites with like neighbours, and to about 0.03 electron. A positive imbalance makes Vzz more positive, but uneven p orbitals, which aren't counted, often outweigh it.", "The gradient at Pd1, Pd2 and Pd3 is what is left of large parts that cancel. In our repeats of gradients over 0.3 × 10²¹ V/m² that passed our other checks, our DFT code's and VASP's sizes differed by over a quarter at 3 of 36 sites of Pd and 12 of 55 of Pt.", "At Ta, Pd1, Pd2 and Pd3, a coarser mesh of k-points may change the gradient by up to a quarter, or by 0.04 × 10²¹ V/m² where it is small."]}, "run_times": {"this_property": ["Our DFT code, r²SCAN single point with electric field gradients, 2 runs (16 atoms, spin-polarised): 33 s (392 k-points) and 36 s (768 k-points) on 16 vCPUs (AMD EPYC).", "Our DFT code, r²SCAN single point (16 atoms, 392 k-points, spin-polarised): 36 s on 16 vCPUs (AMD EPYC).", "Together these used 28 vCPU-minutes."]}}